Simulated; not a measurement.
{"material": "amorphous Si₅₀B₃₉Ge₁₁ oxide", "nominal_atomic_percent": {"B": 13.9, "Ge": 3.92, "O": 64.35, "Si": 17.83}, "how_its_cells_were_made": "The learned potential PET-MAD-S 1.6 cooled 6 melts of about 101 atoms (starting temperature 4000 to 4400 K) at 110 to 120 K/ps, with its pressure corrected to DFT's, to 45% of their starting temperature, and then to 300 K in a few ps. VASP, in r²SCAN+rVV10 without spin, then relaxed each glass's atoms and volume at 0 K. Springs kept the hot anions from pairing. So fast a quench leaves more disorder than a real glass has, and the composition may really crystallise or unmix.", "cell": "Number 4 of 6. One cell's values scatter about the glass's.", "atoms_in_the_cell": {"B": 14, "Ge": 4, "O": 65, "Si": 18}, "structure": {"method": "A learned potential's quench, last relaxed in r²SCAN+rVV10 by our DFT code.", "cubic_cell_side_angstrom": 11.177, "positions_angstrom": {"B": [[9.11, 6.69, 3.71], [3.89, 9.77, 3.94], [8.81, 2.46, 6.81], [2.47, 5.04, 2.28], [4.45, 1.05, 3.3], [6.57, 5.33, 7.26], [11.08, 2.35, 1.5], [9.8, 7.57, 1.29], [7.28, 5.57, 0.32], [1.04, 9.6, 1.95], [2.01, 6.56, 5.71], [2.11, 1.78, 5.3], [5.12, 3.22, 7.43], [3.75, 4.52, 5.9]], "Ge": [[6.03, 3.36, 0.98], [8.1, 1.57, 11.1], [3.62, 10.88, 6.34], [9.79, 10.47, 3.51]], "O": [[8.99, 8.57, 0.83], [8.63, 5.28, 0.37], [4.59, 4.39, 4.82], [3.98, 7.09, 9.03], [10.98, 4.86, 10.53], [5.47, 8.58, 7.43], [0.92, 1.11, 5.4], [2.3, 1.72, 0.11], [9.15, 2.83, 10.4], [2.03, 7.25, 4.54], [6.25, 8.2, 9.86], [6.74, 10.86, 8.23], [9.99, 1.0, 3.7], [6.29, 6.18, 8.26], [3.51, 1.56, 2.45], [10.84, 3.27, 4.55], [6.49, 9.35, 1.0], [1.12, 6.94, 6.68], [2.81, 5.5, 5.98], [5.61, 4.11, 2.49], [9.69, 1.55, 6.3], [10.27, 3.44, 1.45], [8.71, 7.72, 4.51], [0.75, 9.25, 7.95], [7.92, 2.0, 7.71], [7.39, 2.3, 1.35], [7.28, 5.76, 6.17], [11.0, 1.31, 0.6], [1.34, 4.89, 3.07], [3.07, 9.81, 5.06], [3.02, 10.58, 7.94], [4.29, 7.81, 0.34], [6.22, 4.02, 7.38], [5.33, 1.88, 3.93], [10.97, 9.76, 2.47], [1.72, 8.45, 2.21], [4.51, 10.87, 3.46], [1.58, 10.52, 1.11], [4.68, 2.53, 0.32], [2.87, 4.01, 1.48], [10.86, 7.22, 0.51], [7.67, 9.36, 6.26], [5.35, 10.76, 6.11], [9.98, 9.87, 5.13], [2.21, 2.97, 4.62], [8.24, 10.21, 2.77], [11.12, 7.0, 9.03], [3.25, 1.32, 5.84], [6.77, 1.54, 10.0], [9.62, 6.9, 2.48], [6.41, 4.62, 11.03], [9.86, 7.96, 6.94], [6.81, 6.76, 0.78], [1.09, 11.16, 9.76], [3.13, 6.22, 2.33], [2.47, 8.99, 9.98], [3.92, 3.71, 7.0], [4.03, 8.55, 3.33], [7.12, 3.6, 4.58], [5.27, 1.93, 7.88], [1.98, 6.51, 10.68], [8.91, 3.77, 6.42], [0.89, 2.33, 2.45], [8.99, 5.4, 4.18], [8.5, 11.08, 0.27]], "Si": [[0.14, 7.78, 7.63], [5.63, 3.48, 3.97], [0.35, 6.4, 10.47], [1.19, 0.55, 0.1], [5.92, 8.02, 0.26], [6.35, 9.87, 7.01], [2.73, 7.59, 3.13], [6.68, 1.29, 8.42], [8.11, 4.64, 5.31], [3.16, 7.58, 10.35], [10.62, 1.71, 5.01], [1.83, 10.0, 8.89], [8.04, 9.82, 1.2], [5.49, 7.51, 8.63], [9.72, 4.11, 0.06], [9.04, 8.69, 5.75], [0.98, 3.44, 3.65], [3.28, 2.47, 1.14]]}}, "density": {"method": "The volume that VASP's r²SCAN+rVV10 gave after the learned potential's quench.", "known_error": "It was 4% from the measured density (root mean square) in 45 oxide glasses and dense films.", "g_per_cm3": 2.36}, "thermal_conductivity": {"method": "Calculated by the harmonic theory of Allen and Feldman, in r²SCAN+rVV10 without spin, by our plane-wave PAW DFT code. That relaxed the cell's atoms again at its volume, to 0.003 eV/Å, and found its force constants by perturbation theory, at 500 eV and Γ. They were interpolated to 4×4×4 wavevectors, with the long-ranged forces of the Born charges. A mode's diffusivity sums its couplings to the others by the heat flux, and we gave that sum's delta function a Gaussian's standard deviation of 1.7 meV, which is four spacings of the lower half of the modes. The modes have Bose–Einstein statistics, and the structure is frozen at every temperature. Anharmonicity, the long free paths of sound waves, any electrons' heat and a film's interfaces are left out.", "known_error": "It usually reads low, and it failed its check on films. For about 55 bulk oxide glasses at room temperature, it gave a median 0.8 of the measured value, and 0.65 to 1.1 for eight in ten. About a quarter of those were measured as diffusivities, which we multiplied by our own heat capacities. For 19 oxide and nitride films the median was 0.8 too, but that range was 0.5 to 1.6, and it predicted the changes between one laboratory's films no better than assuming none. In–Zn and In–Ga–Zn oxides read 0.45 to 0.75, and no oxide of Hf or Zr could be checked. Other temperatures are nearly unchecked, and the cold values can be much lower still, as Si₃N₄'s was at 100 K.", "cautions": ["Some of these results are doubtful; see the notes after them."], "at_300_k_w_per_m_k": 0.763, "along_x_y_and_z_at_300_k_w_per_m_k": [0.719, 0.887, 0.682], "by_temperature_w_per_m_k": {"100 K": 0.419, "150 K": 0.553, "200 K": 0.644, "250 K": 0.711, "300 K": 0.763, "400 K": 0.837, "500 K": 0.887, "600 K": 0.921}, "notes_on_the_results": {"cautions": ["In this cell, some interpolated modes away from Γ are imaginary, and are left out."]}}, "dielectric_response": {"method": "Perturbation theory in r²SCAN+rVV10 by our DFT code, on a shifted 2×2×2 mesh, with the ions' part from the harmonic modes at Γ. One soft mode can dominate that part in a cell.", "known_error": "These weren't themselves checked against measurements. In 356 oxide cells both constants were a median 2% above those of a method in VASP, whose static constant erred by about 25% against measured oxides. That one was 1.6 to 1.8 times too high for five of nine films with much La or Zr, and only 0.4 to 0.6 of the four highest measured constants, those of Nb₂O₅, SrTa₂O₆, LaLuO₃ and a bismuth borate.", "electronic_dielectric_constant": 2.24, "static_dielectric_constant": 4.1, "mean_born_charges_e": {"B": 2.28, "Ge": 3.15, "O": -1.6, "Si": 3.31}}, "run_times": ["r²SCAN+rVV10 relaxation, perturbation theory with a field and Allen–Feldman sums in our DFT code (101 atoms): 463 s on 16 vCPUs (AMD EPYC)."]}